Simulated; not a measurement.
{"formula": "KTl2NpF8", "space_group": "I-4m2", "property": "magnetic ground state among collinear orders", "method": {"name": "r²SCAN", "program": "dft", "known_error": "On compounds of Ce, Yb and the actinides in our tests, it told rightly whether a magnet has a net moment or is an antiferromagnet in 29 of 41, and gave moments to 30 of 43 that have no magnetic order."}, "notes": ["The moments are spins alone, and a site's is that within a sphere whose radius is about 0.4 of its atom's shortest bond.", "The values with spin–orbit coupling rest on a further run, with no atom moved and the spins started along c. All the others leave it out. A small change in an actinide's spin doesn't show that the coupling matters little.", "A partly filled 5f shell has several states in r²SCAN, and a calculation can end in one that is up to 0.1 eV per atom above the lowest, with another gap and another ranking of the magnetic orders.", "The moments on neptunium are the spins alone, without the orbital moment, which opposes the spin and is usually as large or larger. The real moments on neptunium, and their order, may be quite different, or they may vanish.", "r²SCAN puts the filled 5f levels of neptunium too high and the empty ones too low, so the real gap may be much wider than r²SCAN's, as it was by 1.5 to 2 eV in our tests of three dioxides."], "caution": "Some of these results are doubtful; see the notes after them.", "values": {"magnetic_order": "ferromagnetic", "kind_of_order_is_decided_in_this_method": false, "net_moment_μB_per_formula_unit": 2.0, "magnetisation_T": 0.11, "site_moments_μB": {"Np": 1.84}, "with_spin_orbit": {"sizes_of_spin_moments_μB": {"Np": 1.71}, "net_spin_moment_μB_per_formula_unit": 1.88}, "without_it_on_the_same_k_points": {"sizes_of_spin_moments_μB": {"Np": 1.84}, "net_spin_moment_μB_per_formula_unit": 2.0}, "list_of_orders_from_another_structure_or_filling": [{"order": "parallel spins", "energy_meV_per_magnetic_atom": 0}, {"order": "spins opposed in all of the Np–Np pairs at 6.09 Å and half at 7.31 Å", "energy_meV_per_magnetic_atom": 0.7}, {"order": "spins opposed in none of the Np–Np pairs at 6.09 Å and all at 7.31 Å", "energy_meV_per_magnetic_atom": 1.6}]}, "structure": {"cell": {"a": 6.09, "c": 11.82}, "sites": [["K", "2a", 0, 0, 0], ["Tl", "2b", 0, 0, 0.5], ["Tl", "2c", 0, 0.5, 0.25], ["Np", "2d", 0, 0.5, 0.75], ["F", "16j", 0.2057, 0.2903, 0.8577]], "relaxed_in": "r²SCAN", "starting_structure": "a calculated one from the Alexandria database"}, "ground_state": {"method": "r²SCAN", "program": "dft", "energy_above_hull_meV_per_atom": 51}, "notes_on_the_results": {"notes": ["By their coarse meshes of k-points, the list's energies can be several meV off.", "The runs in the list of orders had another structure, spin state or filling of the orbitals than the ground state, so their energies don't measure the coupling of its spins.", "The magnetic order is undecided, since the lowest states are too close to rank with confidence. One of them has opposed spins and no net moment, and the values are for another.", "This is the lowest state found from ten collinear starts. The list's distances and energies, per Np, are from rougher runs with fewer k-points, on one structure close to the final one. With the two compared states relaxed and with the full k-points, the best other state lies 0.8 meV per Np higher. In the rougher runs, an opposed order at +0.7 meV per Np has a gap in r²SCAN that is 0.16 eV wider than parallel spins'.", "Parallel spins gain 127 meV per Np on leaving the crystal's symmetry, under which the electrons share a degenerate level's orbitals equally. That comes from filling some of those orbitals rather than others, together with the distortion, and mostly from the filling if the atoms hardly move.", "Spin–orbit coupling, which the search of orders leaves out, splits an f shell's levels by itself, so the real crystal may gain nothing by distorting.", "A distortion to a lower symmetry strains the crystal by up to 0.2%, which is averaged out in the structure that is given."]}}